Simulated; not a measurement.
{"material": "AlN with Y on 8.33% of the cation sites, with the dopants filling whole columns along c, stress-free", "series": ["AlN with 4 Y on cation sites, in a cell of 48 formula units, stress-free: the dopants' arrangement changes", "AlN with 4 X on cation sites, in a cell of 48 formula units, with the dopants filling whole columns along c, stress-free: the element X changes", "AlN with n Y on cation sites, in a cell of 48 formula units, with the dopants filling whole columns along c, stress-free: the number n changes"], "method": "Plane-wave PAW DFT in our DFT code, with static nuclei, in a neutral periodic cell of 48 formula units, Al44Y4N48. Structures were searched with the learned potential PET-MAD, which also proposed the steps, and relaxed on r²SCAN+rVV10's forces at the k-point (¼, ¼, ¼). Values in r²SCAN, PBEsol and LDA are each relaxed again in that functional, on its own lattice, and HSE06's are single points on the r²SCAN+rVV10 structures. Energies, gaps and charges are taken on four k-points that include Γ, after a search for lower electronic states, which also tries spin in the main method, and in the others if the gap is narrow. A gap is between the last filled and the first empty level there, a defect's included. The smooth cutoff is centred at 570 eV, or 510 eV in HSE06. The cell's size and c/a are free, and it keeps its hexagonal or cubic shape. Coordinations are Hoppe's effective ones, with their weighted bond lengths. The layered structure is the wurtzite's own cell, relaxed with each column's mean buckling held at zero, so it needn't be a minimum. Rock salt and zinc blende have a quasi-random arrangement of their own. Two cells' levels are lined up by the mean electrostatic potential at their N atoms. There is no vibrational, surface or interface energy.", "known_errors": ["The checks against measurements give mean differences, for r²SCAN+rVV10 unless another method is named. Our marks were set beforehand. A value's is in brackets, and changes between compositions or stresses have to be within 50% of their size, with 80% going the right way.", "The lattice constant a, against AlScN and GaScN films: 0.8% off on 13 values (mark 1%); the changes are 31% off; 9 of 9 go the right way. This met our marks.", "The ratio c/a, against AlScN, AlBN, GaScN and ZnMgO films: 0.9% off on 20 values (mark 1.5%); the changes are 33% off; 12 of 12 go the right way. This met our marks.", "The HSE06 gap, against AlScN, AlBN, AlYN and ZnMgO films: 12% off on 13 values (mark 10%); the changes are 39% off; 7 of 8 go the right way. This missed our marks.", "The dopant's share past which rock salt is lower than wurtzite, against where it first appears in films: 33% off on 4 values (mark 25%). This missed our marks. It's 49% against 35 to 40% in AlScN, 37% against 58% in ZnMgO, and 19% against 30% in AlCrN.", "Other dopants weren't checked, nor the effects of vacancies or strain.", "VASP's r²SCAN+rVV10 differs by 1% on 7 energies (of 339 meV per formula unit on average).", "In undoped crystals, on 33 energies (of 350 meV per formula unit on average), the differences from the RPA are 3% for r²SCAN+rVV10, 5% for r²SCAN, 9% for PBEsol, 6% for LDA and 4% for HSE06.", "A doped cell's stress-free phases are searched twice, the second time harder. So a lower form may remain.", "Another quasi-random arrangement of the dopants changed 36 energies between phases by 5% on average, and 27 meV per formula unit at most."], "energy_over_the_wurtzite_phase_meV_per_formula_unit": {"layered hexagonal (held flat)": {"r²SCAN+rVV10": 287.1, "r²SCAN": 295.9, "PBEsol": 240.0, "LDA": 242.9, "HSE06": 279.0, "methods_agree_on_the_sign": "yes"}, "rock salt": {"r²SCAN+rVV10": 367.6, "r²SCAN": 409.0, "PBEsol": 263.8, "LDA": 255.2, "HSE06": 358.1, "methods_agree_on_the_sign": "yes"}, "zinc blende": {"r²SCAN+rVV10": 91.6, "r²SCAN": 91.7, "PBEsol": 83.6, "LDA": 85.6, "HSE06": 95.5, "methods_agree_on_the_sign": "yes"}}, "lowest_of_these": {"r²SCAN+rVV10": "wurtzite", "r²SCAN": "wurtzite", "PBEsol": "wurtzite", "LDA": "wurtzite", "HSE06": "wurtzite"}, "changes": {"from": "AlN with Y on 8.33% of the cation sites, stress-free", "the wurtzite phase's own energy, in meV per formula unit": {"r²SCAN+rVV10": -30.8, "r²SCAN": -30.7, "PBEsol": -26.9, "LDA": -28.0, "HSE06": -29.8, "methods_agree_on_the_sign": "yes"}, "the layered hexagonal (held flat) phase's energy over the wurtzite phase's, in meV per formula unit": {"r²SCAN+rVV10": 70.7, "r²SCAN": 70.0, "PBEsol": 64.0, "LDA": 68.6, "HSE06": 67.2, "methods_agree_on_the_sign": "yes"}, "the rock salt phase's energy over the wurtzite phase's, in meV per formula unit": {"r²SCAN+rVV10": 30.8, "r²SCAN": 30.7, "PBEsol": 26.9, "LDA": 28.0, "HSE06": 29.8, "methods_agree_on_the_sign": "yes"}, "the zinc blende phase's energy over the wurtzite phase's, in meV per formula unit": {"r²SCAN+rVV10": 30.7, "r²SCAN": 30.6, "PBEsol": 26.8, "LDA": 28.0, "HSE06": 29.8, "methods_agree_on_the_sign": "yes"}, "the wurtzite phase's gap, in eV": {"r²SCAN+rVV10": 0.3, "r²SCAN": 0.3, "PBEsol": 0.3, "LDA": 0.28, "HSE06": 0.27, "methods_agree_on_the_sign": "yes"}, "the wurtzite phase's last filled and first empty levels, in eV": {"HSE06": [-0.24, 0.04]}}, "phases": {"wurtzite": {"search": "PET-MAD relaxed 51 starts, of which 51 kept this phase, and r²SCAN+rVV10 refined 2.", "r²SCAN+rVV10": {"a_A": 3.161, "c_A": 5.028, "c_over_a": 1.59, "mean_u": 0.3837, "least_and_most_buckling_of_a_column_A": [0.2, 0.68], "volume_per_cation_site_A3": 21.76, "by_element": {"Al": {"coordination": 4.0, "bond_A": 1.897, "bader_charge_e": 2.5}, "Y": {"coordination": 4.2, "bond_A": 2.228, "bader_charge_e": 2.0}, "N": {"coordination": 3.8, "bond_A": 1.903, "bader_charge_e": -2.45}}}, "r²SCAN": {"a_A": 3.165, "c_A": 5.035}, "PBEsol": {"a_A": 3.17, "c_A": 5.032}, "LDA": {"a_A": 3.145, "c_A": 4.992}, "gap_eV": {"r²SCAN+rVV10": 4.48, "r²SCAN": 4.5, "PBEsol": 3.79, "LDA": 4.0, "HSE06": 5.23}}, "layered hexagonal (held flat)": {"r²SCAN+rVV10": {"a_A": 3.33, "c_A": 4.314, "c_over_a": 1.296, "mean_u": 0.5, "least_and_most_buckling_of_a_column_A": [0.0, 0.0], "volume_per_cation_site_A3": 20.71, "by_element": {"Al": {"coordination": 4.3, "bond_A": 1.95, "bader_charge_e": 2.52}, "Y": {"coordination": 5.0, "bond_A": 2.176, "bader_charge_e": 1.97}, "N": {"coordination": 4.3, "bond_A": 1.961, "bader_charge_e": -2.47}}}, "r²SCAN": {"a_A": 3.333, "c_A": 4.322}, "PBEsol": {"a_A": 3.34, "c_A": 4.312}, "LDA": {"a_A": 3.315, "c_A": 4.273}, "gap_eV": {"r²SCAN+rVV10": 3.2, "r²SCAN": 3.23, "PBEsol": 2.57, "LDA": 2.77, "HSE06": 3.92}, "last_filled_and_first_empty_levels'_shifts_from_the_wurtzite_phase_eV": {"HSE06": [1.44, 0.13]}}, "rock salt": {"search": "PET-MAD relaxed 51 starts, of which 51 kept this phase, and r²SCAN+rVV10 refined 2.", "r²SCAN+rVV10": {"a_A": 4.132, "volume_per_cation_site_A3": 17.64, "by_element": {"Al": {"coordination": 5.8, "bond_A": 2.04, "bader_charge_e": 2.53}, "Y": {"coordination": 6.0, "bond_A": 2.232, "bader_charge_e": 1.97}, "N": {"coordination": 5.7, "bond_A": 2.05, "bader_charge_e": -2.48}}}, "r²SCAN": {"a_A": 4.137}, "PBEsol": {"a_A": 4.139}, "LDA": {"a_A": 4.105}, "gap_eV": {"r²SCAN+rVV10": 3.41, "r²SCAN": 3.44, "PBEsol": 2.84, "LDA": 2.81, "HSE06": 4.13}, "last_filled_and_first_empty_levels'_shifts_from_the_wurtzite_phase_eV": {"HSE06": [0.96, -0.14]}}, "zinc blende": {"search": "PET-MAD relaxed 51 starts, of which 51 kept this phase, and r²SCAN+rVV10 refined 2.", "r²SCAN+rVV10": {"a_A": 4.438, "volume_per_cation_site_A3": 21.85, "by_element": {"Al": {"coordination": 4.0, "bond_A": 1.901, "bader_charge_e": 2.49}, "Y": {"coordination": 4.0, "bond_A": 2.187, "bader_charge_e": 1.95}, "N": {"coordination": 3.8, "bond_A": 1.908, "bader_charge_e": -2.44}}}, "r²SCAN": {"a_A": 4.443}, "PBEsol": {"a_A": 4.446}, "LDA": {"a_A": 4.411}, "gap_eV": {"r²SCAN+rVV10": 3.52, "r²SCAN": 3.56, "PBEsol": 2.9, "LDA": 2.93, "HSE06": 4.22}, "last_filled_and_first_empty_levels'_shifts_from_the_wurtzite_phase_eV": {"HSE06": [0.09, -0.92]}}}, "r²SCAN+rVV10_structure_of_the_wurtzite_phase": {"cell_A": [[9.484, 0.0, 0.0], [0.0, 10.952, 0.0], [0.0, 0.0, 10.056]], "fractional_positions": {"Al": "0.9960 0.0001 0.0002; 0.1635 0.2597 0.0000; 0.0035 0.1674 0.2495; 0.1654 0.4203 0.2498; 0.9960 0.0001 0.5002; 0.1635 0.2597 0.5000; 0.0035 0.1674 0.7495; 0.1654 0.4203 0.7498; 0.9965 0.4993 0.9995; 0.1609 0.7430 0.9998; 0.0040 0.6666 0.2502; 0.1588 0.9121 0.2528; 0.9965 0.4993 0.4995; 0.1609 0.7430 0.4998; 0.0040 0.6666 0.7502; 0.1588 0.9121 0.7528; 0.5022 0.2566 0.0000; 0.3299 0.1760 0.2536; 0.4978 0.4101 0.2500; 0.5022 0.2566 0.5000; 0.3299 0.1760 0.7536; 0.4978 0.4101 0.7500; 0.3337 0.5008 0.9985; 0.4983 0.7474 0.0019; 0.3272 0.6678 0.2487; 0.5017 0.9192 0.2519; 0.3337 0.5008 0.4985; 0.4983 0.7474 0.5019; 0.3272 0.6678 0.7487; 0.5017 0.9192 0.7519; 0.6728 0.9989 0.9987; 0.8346 0.2464 0.9998; 0.6663 0.1659 0.2485; 0.8364 0.4070 0.2500; 0.6728 0.9989 0.4987; 0.8346 0.2464 0.4998; 0.6663 0.1659 0.7485; 0.8364 0.4070 0.7500; 0.6701 0.4907 0.0036; 0.8412 0.7546 0.0027; 0.8391 0.9236 0.2498; 0.6701 0.4907 0.5036; 0.8412 0.7546 0.5028; 0.8391 0.9236 0.7498", "Y": "0.3328 0.0011 0.9953; 0.3328 0.0011 0.4953; 0.6672 0.6655 0.2453; 0.6672 0.6655 0.7453", "N": "0.0035 0.0048 0.1891; 0.1645 0.2554 0.1898; 0.0032 0.1667 0.4403; 0.1639 0.4233 0.4400; 0.0035 0.0048 0.6891; 0.1645 0.2554 0.6898; 0.0032 0.1666 0.9403; 0.1639 0.4233 0.9400; 0.9968 0.5000 0.1904; 0.1654 0.7476 0.1888; 0.9965 0.6619 0.4391; 0.1424 0.9022 0.4380; 0.9968 0.5000 0.6904; 0.1654 0.7476 0.6888; 0.9965 0.6619 0.9391; 0.1424 0.9022 0.9380; 0.3288 0.0046 0.2255; 0.4987 0.2462 0.1892; 0.3320 0.1944 0.4383; 0.5013 0.4205 0.4393; 0.3288 0.0046 0.7255; 0.4987 0.2462 0.6892; 0.3320 0.1944 0.9383; 0.5013 0.4205 0.9393; 0.3346 0.5002 0.1901; 0.4750 0.7627 0.1845; 0.3321 0.6664 0.4386; 0.5250 0.9039 0.4345; 0.3346 0.5002 0.6901; 0.4750 0.7627 0.6845; 0.3321 0.6664 0.9386; 0.5250 0.9039 0.9345; 0.6679 0.0003 0.1886; 0.8361 0.2434 0.1900; 0.6653 0.1664 0.4401; 0.8355 0.4113 0.4398; 0.6679 0.0003 0.6886; 0.8361 0.2434 0.6900; 0.6653 0.1664 0.9401; 0.8355 0.4113 0.9398; 0.6680 0.4722 0.1883; 0.8576 0.7645 0.1880; 0.6713 0.6621 0.4755; 0.8346 0.9191 0.4388; 0.6680 0.4722 0.6883; 0.8576 0.7645 0.6880; 0.6713 0.6621 0.9755; 0.8346 0.9191 0.9388"}}, "run_times": ["one phase's search with PET-MAD, and its r²SCAN+rVV10 relaxations in our DFT code, 4 runs (96 atoms): 87 to 180 s each on 8 vCPUs (AMD EPYC).", "one phase's search with PET-MAD, and its r²SCAN+rVV10 relaxations in our DFT code, 2 runs (96 atoms): 132 to 151 s each on 4 vCPUs (AMD EPYC).", "one route's r²SCAN+rVV10 relaxations and elastic bands in our DFT code, with starts and steps from PET-MAD (96 atoms): 1,082 s on 8 vCPUs (Intel Xeon).", "r²SCAN+rVV10 single points in our DFT code, with a search for lower electronic states and Bader charges (96 atoms): 2,435 s on 8 vCPUs (Intel Xeon).", "the phases, bands and saddle relaxed again in r²SCAN, in our DFT code, with steps from PET-MAD (96 atoms): 254 s on 8 vCPUs (AMD EPYC).", "r²SCAN single points in our DFT code, with a search for lower electronic states (96 atoms): 302 s on 8 vCPUs (Intel Xeon).", "the phases, bands and saddle relaxed again in PBEsol, in our DFT code, with steps from PET-MAD (96 atoms): 337 s on 8 vCPUs (AMD EPYC).", "PBEsol single points in our DFT code, with a search for lower electronic states (96 atoms): 153 s on 8 vCPUs (Intel Xeon).", "the phases, bands and saddle relaxed again in LDA, in our DFT code, with steps from PET-MAD (96 atoms): 494 s on 8 vCPUs (Intel Xeon).", "LDA single points in our DFT code, with a search for lower electronic states (96 atoms): 75 s on 8 vCPUs (Intel Xeon).", "HSE06 single points in our DFT code, with a search for lower electronic states (96 atoms): 31 s on one H100."]}